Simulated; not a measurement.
{"formula": "HgCd3Br8", "space_group": "R-3m", "property": "electric field gradients and quadrupole couplings", "method": {"name": "r²SCAN+rVV10", "program": "dft", "known_error": "These runs use's own PAW data, which differ from the ground state's."}, "notes": ["The gradients are for atoms at rest. Vzz is the tensor's principal value of largest size. A coupling is the size of eQVzz/h, for the isotope's tabulated quadrupole moment Q (Stone, IAEA, INDC(NDS)-0833, 2021). A site's number counts its element's sites in the structure's order.", "Spin–orbit coupling is left out, which can move the gradients at and beside Hg. In our tests it moved some heavy elements' by next to nothing, and Bi's in Bi₂Se₃ by over half.", "We haven't compared a gradient at Hg with measurement, so the known error doesn't cover it.", "The remaining notes are on the crystal's structure and ground state.", "The gap of a halide in r²SCAN+rVV10 is typically 25 to 35% too narrow, by our tests."], "structure": {"cell": {"a": 7.99, "c": 18.865}, "sites": [["Hg", "3a", 0, 0, 0], ["Cd", "9e", 0.5, 0, 0], ["Br", "6c", 0, 0, 0.2504], ["Br", "18h", 0.1645, 0.8355, 0.5832]], "relaxed_in": "r²SCAN+rVV10", "starting_structure": "a calculated one from the Alexandria database"}, "values": {"sites": {"Hg": {"Vzz_1e21_V_per_m2": 1.96, "asymmetry": 0.0, "Vzz_axis": "along c", "isotope": "201Hg", "quadrupole_coupling_size_MHz": 18.3, "highest_NQR_line_MHz": 9.17}, "Cd": {"Vzz_1e21_V_per_m2": 0.77, "asymmetry": 0.52}, "Br1": {"Vzz_1e21_V_per_m2": -4.58, "asymmetry": 0.0, "isotope": "79Br", "quadrupole_coupling_size_MHz": 34.2, "highest_NQR_line_MHz": 17.1}, "Br2": {"Vzz_1e21_V_per_m2": -5.12, "asymmetry": 0.79, "isotope": "79Br", "quadrupole_coupling_size_MHz": 38.2, "highest_NQR_line_MHz": 21.0}}}, "ground_state": {"method": "r²SCAN+rVV10", "program": "dft", "energy_above_hull_meV_per_atom": 6, "magnetic_order": "none"}, "notes_on_the_results": {"notes": ["The remaining notes are on the crystal's structure and ground state.", "The crystal's relaxation began in space group C2/m with 12 atoms in the primitive cell, and ended within 0.03 Å of the higher symmetry of space group R-3m."]}, "run_times": {"this_property": ["r²SCAN+rVV10 single point with electric field gradients (12 atoms, 5×5×5 k-mesh): 47 s on 4 vCPUs (Intel Xeon)."]}}